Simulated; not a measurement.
{"material": "amorphous Al₀.₉B₀.₁O₁.₅ on 4H-SiC", "family": "amorphous insulators on GaN and silicon carbide", "design": {"channel": "4H-SiC", "host": "Al", "guest": "B", "share": 0.1, "nitrogen": 0}, "what": "one periodic stack of amorphous Al₀.₉B₀.₁O₁.₅ and 4H-SiC(0001), with two interfaces", "formula": "Al43B5C120H24O84Si120", "method": "Quenched from the melt with the learned potential PET-MAD, and partly relaxed in r²SCAN with the channel's inner planes held. The barriers use this stack's line-up, HSE06 edges for the channel, and dielectric-dependent PBE0 edges for the vibrating glass. The channel is two mirrored halves, whose backs are capped with hydrogen and face each other across a gap.", "check_against_measurements": {"summary": "Barriers for holes were compared with 18 photoemission values from three groups, mostly of simple oxides on GaN. A change of insulator within one group's values was 0.63 eV off, against 1.03 eV for predicting no change, but among the metal oxides alone it was hardly better than predicting no change. Barriers for electrons failed the same check (1.6 eV off, no better than no change), and oxynitrides, the interface's own dipole and the other properties are unchecked.", "properties": {"barrier for holes": {"bar": "missed, with an error in a change of 0.63 eV, where 0.5 was allowed and predicting no change gives 1.03", "least_change_taken_as_resolved": "0.65 eV"}}, "failed": {"barrier for electrons": "an error in a change of 1.63 eV, against a bar of 0.50 and 1.60 for predicting no change"}}, "known_limit": "Against 12 measured cases on GaN and SiC, ten of this method's conduction edges were within about 0.8 eV, as often high as low. MgO's was about 3 eV too low, and that of an oxide of Al and Ti 1.5 eV too high. So a change in the barrier for electrons between insulators was no better than predicting none.", "caveats": ["By our own rule, a cell is partly crystallised if its cations' strongest Bragg peak is over half a perfect crystal's. Glassy ones have 0.15 to 0.4 of it, and some lie between.", "The hybrid's gaps of these glasses can miss those of real films by about 2 eV either way. Silica's is 9.9 eV against a measured 8.9 (Afanas'ev and Stesmans, 2000), and MgO's barriers on GaN are 2.3 eV for holes and 0.1 for electrons, against a measured 1.2 and 2.8 (Supardan and colleagues, 2019)."], "against_photoemission": "This very pair wasn't compared. In the check's Al₂O₃ on 4H-SiC, the insulator's conduction edge over the channel's valence edge is 0.82 eV below one group's measured value, and the barrier for holes is 0.71 eV above one group's measured value. This design may miss by another amount.", "quench_ps": 14.1, "partly_crystallised": false, "strongest_bragg_peak_of_the_cations": 0.237, "barriers_ev": {"electrons": 1.802, "holes": 2.428}, "r2scan_gap_at_one_k_point_ev": 2.537, "largest_force_left_ev_angstrom": 0.075, "structure_from_learned_potential": {"lattice_angstrom": [[9.228, 5.328, 0.0], [-9.228, 5.328, 0.0], [0.0, 0.0, 46.472]], "sites_fractional": [["Si", 0.0006, 0.5036, 0.5888], ["Si", 0.1675, 0.8353, 0.5892], ["Si", 0.0016, 0.0111, 0.5911], ["Si", 0.1713, 0.3371, 0.5884], ["Si", 0.3361, 0.6764, 0.5899], ["Si", 0.3313, 0.1741, 0.5901], ["Si", 0.4993, 0.5137, 0.5932], ["Si", 0.6717, 0.8421, 0.5872], ["Si", 0.501, 0.0036, 0.5894], ["Si", 0.6652, 0.3325, 0.5917], ["Si", 0.8363, 0.6732, 0.5909], ["Si", 0.8359, 0.173, 0.5893], ["C", 0.1678, 0.6698, 0.5756], ["C", 0.3341, 0.006, 0.5772], ["C", 0.168, 0.1708, 0.5752], ["C", 0.3345, 0.5076, 0.5767], ["C", 0.5018, 0.8387, 0.5755], ["C", 0.5013, 0.3416, 0.5791], ["C", 0.6685, 0.6713, 0.5771], ["C", 0.8374, 0.0084, 0.5753], ["C", 0.6677, 0.17, 0.5762], ["C", 0.8311, 0.5015, 0.5769], ["C", 0.0021, 0.8413, 0.5773], ["C", 0.0036, 0.3378, 0.5763], ["Si", 0.1668, 0.6668, 0.5353], ["Si", 0.3331, 0.0013, 0.5358], ["Si", 0.1667, 0.1667, 0.5352], ["Si", 0.3338, 0.5015, 0.5358], ["Si", 0.5, 0.8341, 0.5352], ["Si", 0.5006, 0.3355, 0.5367], ["Si", 0.6667, 0.6665, 0.536], ["Si", 0.8344, 0.0017, 0.5352], ["Si", 0.6669, 0.1672, 0.5356], ["Si", 0.8322, 0.5, 0.536], ["Si", 0.0003, 0.835, 0.5361], ["Si", 0.0007, 0.334, 0.5354], ["C", 0.1667, 0.5, 0.5221], ["C", 0.3333, 0.8333, 0.5221], ["C", 0.1667, 1.0, 0.5221], ["C", 0.3333, 0.3333, 0.5221], ["C", 0.5, 0.6667, 0.5221], ["C", 0.5, 0.1667, 0.5221], ["C", 0.6667, 0.5, 0.5221], ["C", 0.8333, 0.8333, 0.5221], ["C", 0.6667, 1.0, 0.5221], ["C", 0.8333, 0.3333, 0.5221], ["C", 0.0, 0.6667, 0.5221], ["C", 0.0, 0.1667, 0.5221], ["Si", 0.1667, 0.5, 0.4813], ["Si", 0.3333, 0.8333, 0.4813], ["Si", 0.1667, 1.0, 0.4813], ["Si", 0.3333, 0.3333, 0.4813], ["Si", 0.5, 0.6667, 0.4813], ["Si", 0.5, 0.1667, 0.4813], ["Si", 0.6667, 0.5, 0.4813], ["Si", 0.8333, 0.8333, 0.4813], ["Si", 0.6667, 1.0, 0.4813], ["Si", 0.8333, 0.3333, 0.4813], ["Si", 0.0, 0.6667, 0.4813], ["Si", 0.0, 0.1667, 0.4813], ["C", 0.1667, 0.6667, 0.4678], ["C", 0.3333, 0.0, 0.4678], ["C", 0.1667, 0.1667, 0.4678], ["C", 0.3333, 0.5, 0.4678], ["C", 0.5, 0.8333, 0.4678], ["C", 0.5, 0.3333, 0.4678], ["C", 0.6667, 0.6667, 0.4678], ["C", 0.8333, 0.0, 0.4678], ["C", 0.6667, 0.1667, 0.4678], ["C", 0.8333, 0.5, 0.4678], ["C", 0.0, 0.8333, 0.4678], ["C", 0.0, 0.3333, 0.4678], ["Si", 0.1667, 0.6667, 0.4271], ["Si", 0.3333, 0.0, 0.4271], ["Si", 0.1667, 0.1667, 0.4271], ["Si", 0.3333, 0.5, 0.4271], ["Si", 0.5, 0.8333, 0.4271], ["Si", 0.5, 0.3333, 0.4271], ["Si", 0.6667, 0.6667, 0.4271], ["Si", 0.8333, 0.0, 0.4271], ["Si", 0.6667, 0.1667, 0.4271], ["Si", 0.8333, 0.5, 0.4271], ["Si", 0.0, 0.8333, 0.4271], ["Si", 0.0, 0.3333, 0.4271], ["C", 1.0, 0.5, 0.4137], ["C", 0.1667, 0.8333, 0.4137], ["C", 0.0, 0.0, 0.4137], ["C", 0.1667, 0.3333, 0.4137], ["C", 0.3333, 0.6667, 0.4137], ["C", 0.3333, 0.1667, 0.4137], ["C", 0.5, 0.5, 0.4137], ["C", 0.6667, 0.8333, 0.4137], ["C", 0.5, 1.0, 0.4137], ["C", 0.6667, 0.3333, 0.4137], ["C", 0.8333, 0.6667, 0.4137], ["C", 0.8333, 0.1667, 0.4137], ["Si", 1.0, 0.5, 0.373], ["Si", 0.1667, 0.8333, 0.373], ["Si", 0.0, 0.0, 0.373], ["Si", 0.1667, 0.3333, 0.373], ["Si", 0.3333, 0.6667, 0.373], ["Si", 0.3333, 0.1667, 0.373], ["Si", 0.5, 0.5, 0.373], ["Si", 0.6667, 0.8333, 0.373], ["Si", 0.5, 1.0, 0.373], ["Si", 0.6667, 0.3333, 0.373], ["Si", 0.8333, 0.6667, 0.373], ["Si", 0.8333, 0.1667, 0.373], ["C", 0.1667, 0.6667, 0.3594], ["C", 0.3333, 0.0, 0.3594], ["C", 0.1667, 0.1667, 0.3594], ["C", 0.3333, 0.5, 0.3594], ["C", 0.5, 0.8333, 0.3594], ["C", 0.5, 0.3333, 0.3594], ["C", 0.6667, 0.6667, 0.3594], ["C", 0.8333, 0.0, 0.3594], ["C", 0.6667, 0.1667, 0.3594], ["C", 0.8333, 0.5, 0.3594], ["C", 0.0, 0.8333, 0.3594], ["C", 0.0, 0.3333, 0.3594], ["H", 0.1667, 0.6667, 0.3364], ["H", 0.3333, 0.0, 0.3364], ["H", 0.1667, 0.1667, 0.3364], ["H", 0.3333, 0.5, 0.3364], ["H", 0.5, 0.8333, 0.3364], ["H", 0.5, 0.3333, 0.3364], ["H", 0.6667, 0.6667, 0.3364], ["H", 0.8333, 0.0, 0.3364], ["H", 0.6667, 0.1667, 0.3364], ["H", 0.8333, 0.5, 0.3364], ["H", 0.0, 0.8333, 0.3364], ["H", 0.0, 0.3333, 0.3364], ["Si", 0.9996, 0.4983, 0.9999], ["Si", 0.1684, 0.8336, 0.9994], ["Si", 0.999, 0.9954, 0.9997], ["Si", 0.1686, 0.3369, 0.9996], ["Si", 0.3357, 0.668, 0.0008], ["Si", 0.3301, 0.1646, 0.0002], ["Si", 0.498, 0.4971, 0.0004], ["Si", 0.6657, 0.8307, 0.0013], ["Si", 0.4993, 0.9975, 0.0002], ["Si", 0.6628, 0.3359, 0.0013], ["Si", 0.8307, 0.6645, 0.9999], ["Si", 0.8283, 0.1675, 0.9988], ["C", 0.1665, 0.6661, 0.0128], ["C", 0.3336, 0.9997, 0.0133], ["C", 0.164, 0.1665, 0.0129], ["C", 0.3338, 0.5007, 0.0138], ["C", 0.5008, 0.8332, 0.0143], ["C", 0.4961, 0.3309, 0.0141], ["C", 0.6649, 0.6643, 0.0139], ["C", 0.8333, 0.0018, 0.0124], ["C", 0.6644, 0.1674, 0.0132], ["C", 0.8333, 0.5, 0.0136], ["C", 0.9998, 0.8302, 0.0134], ["C", 0.9983, 0.3309, 0.0126], ["Si", 0.1662, 0.6666, 0.054], ["Si", 0.3335, 0.0001, 0.0541], ["Si", 0.1659, 0.1667, 0.0539], ["Si", 0.3336, 0.5002, 0.0544], ["Si", 0.5, 0.8331, 0.0546], ["Si", 0.4992, 0.3327, 0.0546], ["Si", 0.6662, 0.6661, 0.0544], ["Si", 0.8338, 0.0011, 0.0539], ["Si", 0.6664, 0.1668, 0.0542], ["Si", 0.8337, 0.5005, 0.0543], ["Si", 0.0001, 0.8326, 0.0541], ["Si", 0.9994, 0.3323, 0.0539], ["C", 0.1667, 0.5, 0.0676], ["C", 0.3333, 0.8333, 0.0676], ["C", 0.1667, 1.0, 0.0676], ["C", 0.3333, 0.3333, 0.0676], ["C", 0.5, 0.6667, 0.0676], ["C", 0.5, 0.1667, 0.0676], ["C", 0.6667, 0.5, 0.0676], ["C", 0.8333, 0.8333, 0.0676], ["C", 0.6667, 1.0, 0.0676], ["C", 0.8333, 0.3333, 0.0676], ["C", 0.0, 0.6667, 0.0676], ["C", 0.0, 0.1667, 0.0676], ["Si", 0.1667, 0.5, 0.1084], ["Si", 0.3333, 0.8333, 0.1084], ["Si", 0.1667, 1.0, 0.1084], ["Si", 0.3333, 0.3333, 0.1084], ["Si", 0.5, 0.6667, 0.1084], ["Si", 0.5, 0.1667, 0.1084], ["Si", 0.6667, 0.5, 0.1084], ["Si", 0.8333, 0.8333, 0.1084], ["Si", 0.6667, 1.0, 0.1084], ["Si", 0.8333, 0.3333, 0.1084], ["Si", 0.0, 0.6667, 0.1084], ["Si", 0.0, 0.1667, 0.1084], ["C", 0.1667, 0.6667, 0.1219], ["C", 0.3333, 0.0, 0.1219], ["C", 0.1667, 0.1667, 0.1219], ["C", 0.3333, 0.5, 0.1219], ["C", 0.5, 0.8333, 0.1219], ["C", 0.5, 0.3333, 0.1219], ["C", 0.6667, 0.6667, 0.1219], ["C", 0.8333, 0.0, 0.1219], ["C", 0.6667, 0.1667, 0.1219], ["C", 0.8333, 0.5, 0.1219], ["C", 0.0, 0.8333, 0.1219], ["C", 0.0, 0.3333, 0.1219], ["Si", 0.1667, 0.6667, 0.1626], ["Si", 0.3333, 0.0, 0.1626], ["Si", 0.1667, 0.1667, 0.1626], ["Si", 0.3333, 0.5, 0.1626], ["Si", 0.5, 0.8333, 0.1626], ["Si", 0.5, 0.3333, 0.1626], ["Si", 0.6667, 0.6667, 0.1626], ["Si", 0.8333, 0.0, 0.1626], ["Si", 0.6667, 0.1667, 0.1626], ["Si", 0.8333, 0.5, 0.1626], ["Si", 0.0, 0.8333, 0.1626], ["Si", 0.0, 0.3333, 0.1626], ["C", 1.0, 0.5, 0.176], ["C", 0.1667, 0.8333, 0.176], ["C", 0.0, 0.0, 0.176], ["C", 0.1667, 0.3333, 0.176], ["C", 0.3333, 0.6667, 0.176], ["C", 0.3333, 0.1667, 0.176], ["C", 0.5, 0.5, 0.176], ["C", 0.6667, 0.8333, 0.176], ["C", 0.5, 1.0, 0.176], ["C", 0.6667, 0.3333, 0.176], ["C", 0.8333, 0.6667, 0.176], ["C", 0.8333, 0.1667, 0.176], ["Si", 1.0, 0.5, 0.2167], ["Si", 0.1667, 0.8333, 0.2167], ["Si", 0.0, 0.0, 0.2167], ["Si", 0.1667, 0.3333, 0.2167], ["Si", 0.3333, 0.6667, 0.2167], ["Si", 0.3333, 0.1667, 0.2167], ["Si", 0.5, 0.5, 0.2167], ["Si", 0.6667, 0.8333, 0.2167], ["Si", 0.5, 1.0, 0.2167], ["Si", 0.6667, 0.3333, 0.2167], ["Si", 0.8333, 0.6667, 0.2167], ["Si", 0.8333, 0.1667, 0.2167], ["C", 0.1667, 0.6667, 0.2303], ["C", 0.3333, 0.0, 0.2303], ["C", 0.1667, 0.1667, 0.2303], ["C", 0.3333, 0.5, 0.2303], ["C", 0.5, 0.8333, 0.2303], ["C", 0.5, 0.3333, 0.2303], ["C", 0.6667, 0.6667, 0.2303], ["C", 0.8333, 0.0, 0.2303], ["C", 0.6667, 0.1667, 0.2303], ["C", 0.8333, 0.5, 0.2303], ["C", 0.0, 0.8333, 0.2303], ["C", 0.0, 0.3333, 0.2303], ["H", 0.1667, 0.6667, 0.2533], ["H", 0.3333, 0.0, 0.2533], ["H", 0.1667, 0.1667, 0.2533], ["H", 0.3333, 0.5, 0.2533], ["H", 0.5, 0.8333, 0.2533], ["H", 0.5, 0.3333, 0.2533], ["H", 0.6667, 0.6667, 0.2533], ["H", 0.8333, 0.0, 0.2533], ["H", 0.6667, 0.1667, 0.2533], ["H", 0.8333, 0.5, 0.2533], ["H", 0.0, 0.8333, 0.2533], ["H", 0.0, 0.3333, 0.2533], ["O", 0.0605, 0.5641, 0.7168], ["Al", 0.3407, 0.8429, 0.939], ["Al", 0.6933, 0.8833, 0.6986], ["O", 0.5658, 0.1896, 0.827], ["O", 0.7991, 0.4201, 0.9177], ["O", 0.0507, 0.4471, 0.8805], ["O", 0.5726, 0.7931, 0.6666], ["Al", 0.8116, 0.9135, 0.855], ["O", 0.2046, 0.5308, 0.8297], ["O", 0.9948, 0.6407, 0.8803], ["O", 0.7451, 0.7079, 0.7694], ["O", 0.2958, 0.9641, 0.9179], ["O", 0.2218, 0.6596, 0.9203], ["O", 0.1815, 0.3214, 0.6242], ["O", 0.7492, 0.3038, 0.863], ["O", 0.8042, 0.986, 0.666], ["Al", 0.1315, 0.428, 0.7992], ["Al", 0.1137, 0.4722, 0.6911], ["O", 0.339, 0.6747, 0.9654], ["Al", 0.278, 0.7931, 0.6532], ["O", 0.8149, 0.9779, 0.9245], ["Al", 0.1132, 0.3805, 0.8523], ["Al", 0.5387, 0.2981, 0.803], ["O", 0.8482, 0.1915, 0.6249], ["O", 0.2128, 0.3058, 0.8661], ["O", 0.987, 0.8728, 0.9168], ["O", 0.4931, 0.9987, 0.6246], ["Al", 0.8463, 0.3428, 0.6489], ["O", 0.9683, 0.115, 0.7681], ["Al", 0.2849, 0.3289, 0.6983], ["O", 0.8456, 0.9293, 0.7233], ["O", 0.1106, 0.7538, 0.6717], ["O", 0.2628, 0.6223, 0.6725], ["O", 0.132, 0.1112, 0.8183], ["Al", 0.0952, 0.7439, 0.7089], ["Al", 0.6472, 0.6808, 0.8848], ["O", 0.3505, 0.2718, 0.7248], ["O", 0.3159, 0.1874, 0.6262], ["Al", 0.3211, 0.3137, 0.9418], ["O", 0.8541, 0.6807, 0.6256], ["O", 0.3739, 0.1662, 0.7794], ["O", 0.672, 0.9308, 0.7717], ["Al", 0.543, 0.5253, 0.8294], ["O", 0.6087, 0.3712, 0.7667], ["O", 0.504, 0.9792, 0.965], ["O", 0.5147, 0.8878, 0.9191], ["Al", 0.9639, 0.155, 0.6495], ["O", 0.1654, 0.8088, 0.624], ["O", 0.6177, 0.4748, 0.6947], ["Al", 0.7996, 0.7551, 0.7331], ["O", 0.6871, 0.86, 0.6217], ["O", 0.4118, 0.3523, 0.8178], ["O", 0.1928, 0.3624, 0.9642], ["O", 0.8275, 0.9446, 0.8185], ["Al", 0.167, 0.6475, 0.8839], ["O", 0.6623, 0.3009, 0.6272], ["Al", 0.3803, 0.3592, 0.8869], ["O", 0.0048, 0.0441, 0.6255], ["O", 0.2599, 0.8992, 0.7188], ["Al", 0.9835, 0.6552, 0.6437], ["O", 0.0024, 0.2719, 0.8223], ["Al", 0.823, 0.3519, 0.9493], ["Al", 0.8775, 0.4419, 0.8837], ["Al", 0.748, 0.546, 0.7802], ["O", 0.2116, 0.3424, 0.7781], ["O", 0.3131, 0.4461, 0.9165], ["O", 0.7739, 0.3766, 0.7226], ["Al", 0.8223, 0.814, 0.943], ["B", 0.6209, 0.1949, 0.8531], ["O", 0.1899, 0.8514, 0.964], ["Al", 0.4594, 0.234, 0.7452], ["O", 0.6806, 0.4928, 0.8153], ["O", 0.9902, 0.4768, 0.9648], ["O", 0.8755, 0.2225, 0.7328], ["O", 0.5338, 0.0693, 0.8717], ["Al", 0.6628, 0.9738, 0.9442], ["O", 0.9904, 0.5031, 0.6241], ["Al", 0.7064, 0.1876, 0.712], ["B", 0.6907, 0.8832, 0.6494], ["Al", 0.9886, 0.0481, 0.9098], ["O", 0.6776, 0.8377, 0.9658], ["O", 0.799, 0.1716, 0.962], ["O", 0.403, 0.9834, 0.6752], ["Al", 0.2715, 0.2351, 0.795], ["O", 0.1443, 0.9395, 0.8655], ["O", 0.6345, 0.6918, 0.7109], ["Al", 0.1736, 0.9947, 0.9414], ["O", 0.3488, 0.1827, 0.8722], ["Al", 0.3306, 0.0082, 0.8798], ["O", 0.4932, 0.4764, 0.9654], ["O", 0.4952, 0.1222, 0.7199], ["Al", 0.633, 0.483, 0.9395], ["O", 0.6376, 0.8418, 0.8724], ["O", 0.1597, 0.368, 0.7153], ["O", 0.8106, 0.6603, 0.9646], ["Al", 0.6863, 0.8106, 0.7931], ["O", 0.5214, 0.5191, 0.8682], ["O", 0.9964, 0.9673, 0.9649], ["Al", 0.9885, 0.7999, 0.8816], ["O", 0.3491, 0.7007, 0.6253], ["O", 0.9892, 0.3219, 0.6683], ["O", 0.8193, 0.759, 0.8669], ["Al", 0.5083, 0.8949, 0.8811], ["Al", 0.1692, 0.1214, 0.8564], ["O", 0.3125, 0.161, 0.9649], ["O", 0.9102, 0.5796, 0.7676], ["Al", 0.2478, 0.5292, 0.9397], ["Al", 0.7969, 0.0372, 0.7463], ["O", 0.4832, 0.5378, 0.6274], ["B", 0.2317, 0.2377, 0.6388], ["O", 0.0416, 0.4245, 0.768], ["O", 0.4224, 0.5086, 0.6848], ["O", 0.3206, 0.8141, 0.8727], ["Al", 0.0641, 0.2886, 0.749], ["O", 0.9041, 0.6949, 0.714], ["O", 0.6989, 0.2083, 0.6736], ["O", 0.6714, 0.3547, 0.9656], ["O", 0.654, 0.001, 0.7165], ["O", 0.9716, 0.0537, 0.8719], ["Al", 0.414, 0.6174, 0.6532], ["Al", 0.9323, 0.4624, 0.7458], ["Al", 0.9719, 0.1092, 0.8056], ["B", 0.3832, 0.9983, 0.7056], ["O", 0.8699, 0.5041, 0.6671], ["O", 0.4802, 0.3507, 0.919], ["O", 0.5718, 0.6883, 0.8177], ["O", 0.1929, 0.2206, 0.6673], ["Al", 0.7923, 0.5112, 0.699], ["Al", 0.5482, 0.1291, 0.6512], ["O", 0.1658, 0.1492, 0.9231], ["B", 0.5594, 0.5584, 0.6967], ["O", 0.6869, 0.6574, 0.9202]]}, "structure_after_r2scan": {"lattice_angstrom": [[9.228, 5.328, 0.0], [-9.228, 5.328, 0.0], [0.0, 0.0, 46.472]], "sites_fractional": [["Si", 0.9995, 0.4993, 0.5887], ["Si", 0.1666, 0.8313, 0.5896], ["Si", 0.0005, 0.0067, 0.5904], ["Si", 0.1711, 0.3334, 0.5884], ["Si", 0.3357, 0.6722, 0.5897], ["Si", 0.3313, 0.17, 0.5894], ["Si", 0.499, 0.5091, 0.5927], ["Si", 0.6701, 0.8379, 0.587], ["Si", 0.5005, 0.9996, 0.5886], ["Si", 0.6641, 0.3279, 0.5915], ["Si", 0.8358, 0.6693, 0.5909], ["Si", 0.8342, 0.1685, 0.5886], ["C", 0.167, 0.6662, 0.5757], ["C", 0.3329, 0.002, 0.5769], ["C", 0.1674, 0.1674, 0.5748], ["C", 0.3339, 0.504, 0.5766], ["C", 0.501, 0.8348, 0.5752], ["C", 0.5012, 0.3382, 0.5787], ["C", 0.6683, 0.6681, 0.577], ["C", 0.8355, 0.0041, 0.5751], ["C", 0.6669, 0.1667, 0.5757], ["C", 0.8304, 0.498, 0.5769], ["C", 0.0017, 0.8376, 0.5773], ["C", 0.0031, 0.3343, 0.5762], ["Si", 0.1667, 0.6661, 0.5354], ["Si", 0.3327, 0.0004, 0.5358], ["Si", 0.1665, 0.1662, 0.5351], ["Si", 0.3336, 0.5009, 0.5358], ["Si", 0.4999, 0.8334, 0.5351], ["Si", 0.5008, 0.335, 0.5366], ["Si", 0.6668, 0.6659, 0.536], ["Si", 0.8342, 0.001, 0.5351], ["Si", 0.6668, 0.1667, 0.5354], ["Si", 0.8319, 0.4992, 0.5361], ["Si", 0.0003, 0.8345, 0.5362], ["Si", 0.0008, 0.3336, 0.5354], ["C", 0.1667, 0.5, 0.5221], ["C", 0.3333, 0.8333, 0.5221], ["C", 0.1667, 1.0, 0.5221], ["C", 0.3333, 0.3333, 0.5221], ["C", 0.5, 0.6667, 0.5221], ["C", 0.5, 0.1667, 0.5221], ["C", 0.6667, 0.5, 0.5221], ["C", 0.8333, 0.8333, 0.5221], ["C", 0.6667, 1.0, 0.5221], ["C", 0.8333, 0.3333, 0.5221], ["C", 0.0, 0.6667, 0.5221], ["C", 0.0, 0.1667, 0.5221], ["Si", 0.1667, 0.5, 0.4813], ["Si", 0.3333, 0.8333, 0.4813], ["Si", 0.1667, 1.0, 0.4813], ["Si", 0.3333, 0.3333, 0.4813], ["Si", 0.5, 0.6667, 0.4813], ["Si", 0.5, 0.1667, 0.4813], ["Si", 0.6667, 0.5, 0.4813], ["Si", 0.8333, 0.8333, 0.4813], ["Si", 0.6667, 1.0, 0.4813], ["Si", 0.8333, 0.3333, 0.4813], ["Si", 0.0, 0.6667, 0.4813], ["Si", 0.0, 0.1667, 0.4813], ["C", 0.1667, 0.6667, 0.4678], ["C", 0.3333, 0.0, 0.4678], ["C", 0.1667, 0.1667, 0.4678], ["C", 0.3333, 0.5, 0.4678], ["C", 0.5, 0.8333, 0.4678], ["C", 0.5, 0.3333, 0.4678], ["C", 0.6667, 0.6667, 0.4678], ["C", 0.8333, 0.0, 0.4678], ["C", 0.6667, 0.1667, 0.4678], ["C", 0.8333, 0.5, 0.4678], ["C", 0.0, 0.8333, 0.4678], ["C", 0.0, 0.3333, 0.4678], ["Si", 0.1667, 0.6667, 0.4271], ["Si", 0.3333, 0.0, 0.4271], ["Si", 0.1667, 0.1667, 0.4271], ["Si", 0.3333, 0.5, 0.4271], ["Si", 0.5, 0.8333, 0.4271], ["Si", 0.5, 0.3333, 0.4271], ["Si", 0.6667, 0.6667, 0.4271], ["Si", 0.8333, 0.0, 0.4271], ["Si", 0.6667, 0.1667, 0.4271], ["Si", 0.8333, 0.5, 0.4271], ["Si", 0.0, 0.8333, 0.4271], ["Si", 0.0, 0.3333, 0.4271], ["C", 1.0, 0.5, 0.4137], ["C", 0.1667, 0.8333, 0.4137], ["C", 0.0, 0.0, 0.4137], ["C", 0.1667, 0.3333, 0.4137], ["C", 0.3333, 0.6667, 0.4137], ["C", 0.3333, 0.1667, 0.4137], ["C", 0.5, 0.5, 0.4137], ["C", 0.6667, 0.8333, 0.4137], ["C", 0.5, 1.0, 0.4137], ["C", 0.6667, 0.3333, 0.4137], ["C", 0.8333, 0.6667, 0.4137], ["C", 0.8333, 0.1667, 0.4137], ["Si", 1.0, 0.5, 0.373], ["Si", 0.1667, 0.8333, 0.373], ["Si", 0.0, 0.0, 0.373], ["Si", 0.1667, 0.3333, 0.373], ["Si", 0.3333, 0.6667, 0.373], ["Si", 0.3333, 0.1667, 0.373], ["Si", 0.5, 0.5, 0.373], ["Si", 0.6667, 0.8333, 0.373], ["Si", 0.5, 1.0, 0.373], ["Si", 0.6667, 0.3333, 0.373], ["Si", 0.8333, 0.6667, 0.373], ["Si", 0.8333, 0.1667, 0.373], ["C", 0.1667, 0.6667, 0.3594], ["C", 0.3333, 0.0, 0.3594], ["C", 0.1667, 0.1667, 0.3594], ["C", 0.3333, 0.5, 0.3594], ["C", 0.5, 0.8333, 0.3594], ["C", 0.5, 0.3333, 0.3594], ["C", 0.6667, 0.6667, 0.3594], ["C", 0.8333, 0.0, 0.3594], ["C", 0.6667, 0.1667, 0.3594], ["C", 0.8333, 0.5, 0.3594], ["C", 0.0, 0.8333, 0.3594], ["C", 0.0, 0.3333, 0.3594], ["H", 0.1667, 0.6667, 0.3364], ["H", 0.3333, 0.0, 0.3364], ["H", 0.1667, 0.1667, 0.3364], ["H", 0.3333, 0.5, 0.3364], ["H", 0.5, 0.8333, 0.3364], ["H", 0.5, 0.3333, 0.3364], ["H", 0.6667, 0.6667, 0.3364], ["H", 0.8333, 0.0, 0.3364], ["H", 0.6667, 0.1667, 0.3364], ["H", 0.8333, 0.5, 0.3364], ["H", 0.0, 0.8333, 0.3364], ["H", 0.0, 0.3333, 0.3364], ["Si", 0.9986, 0.4965, 1.0], ["Si", 0.1677, 0.8314, 0.9995], ["Si", 0.9985, 0.9933, 0.9995], ["Si", 0.1674, 0.3347, 0.9997], ["Si", 0.335, 0.6662, 0.0009], ["Si", 0.3294, 0.1625, 0.0], ["Si", 0.496, 0.4957, 0.0011], ["Si", 0.6653, 0.8291, 0.0012], ["Si", 0.4989, 0.9958, 0.9999], ["Si", 0.6643, 0.3356, 0.0002], ["Si", 0.8295, 0.6628, 1.0], ["Si", 0.8281, 0.1639, 0.9993], ["C", 0.1658, 0.6643, 0.0129], ["C", 0.3333, 0.9983, 0.0133], ["C", 0.1634, 0.1647, 0.0128], ["C", 0.3321, 0.499, 0.0141], ["C", 0.5005, 0.8317, 0.0143], ["C", 0.4967, 0.3294, 0.0137], ["C", 0.6638, 0.6629, 0.0141], ["C", 0.833, 0.9993, 0.0127], ["C", 0.664, 0.1665, 0.0129], ["C", 0.8327, 0.4989, 0.0137], ["C", 0.9991, 0.8285, 0.0134], ["C", 0.9978, 0.3289, 0.0129], ["Si", 0.1661, 0.6663, 0.0539], ["Si", 0.3335, 0.9999, 0.054], ["Si", 0.1656, 0.1663, 0.0538], ["Si", 0.3332, 0.4999, 0.0544], ["Si", 0.5, 0.8329, 0.0545], ["Si", 0.4994, 0.3322, 0.0543], ["Si", 0.6659, 0.6659, 0.0544], ["Si", 0.8338, 0.0006, 0.0539], ["Si", 0.666, 0.1668, 0.0539], ["Si", 0.8334, 0.5002, 0.0542], ["Si", 0.9999, 0.832, 0.054], ["Si", 0.9995, 0.3319, 0.0539], ["C", 0.1667, 0.5, 0.0676], ["C", 0.3333, 0.8333, 0.0676], ["C", 0.1667, 1.0, 0.0676], ["C", 0.3333, 0.3333, 0.0676], ["C", 0.5, 0.6667, 0.0676], ["C", 0.5, 0.1667, 0.0676], ["C", 0.6667, 0.5, 0.0676], ["C", 0.8333, 0.8333, 0.0676], ["C", 0.6667, 1.0, 0.0676], ["C", 0.8333, 0.3333, 0.0676], ["C", 0.0, 0.6667, 0.0676], ["C", 0.0, 0.1667, 0.0676], ["Si", 0.1667, 0.5, 0.1084], ["Si", 0.3333, 0.8333, 0.1084], ["Si", 0.1667, 1.0, 0.1084], ["Si", 0.3333, 0.3333, 0.1084], ["Si", 0.5, 0.6667, 0.1084], ["Si", 0.5, 0.1667, 0.1084], ["Si", 0.6667, 0.5, 0.1084], ["Si", 0.8333, 0.8333, 0.1084], ["Si", 0.6667, 1.0, 0.1084], ["Si", 0.8333, 0.3333, 0.1084], ["Si", 0.0, 0.6667, 0.1084], ["Si", 0.0, 0.1667, 0.1084], ["C", 0.1667, 0.6667, 0.1219], ["C", 0.3333, 0.0, 0.1219], ["C", 0.1667, 0.1667, 0.1219], ["C", 0.3333, 0.5, 0.1219], ["C", 0.5, 0.8333, 0.1219], ["C", 0.5, 0.3333, 0.1219], ["C", 0.6667, 0.6667, 0.1219], ["C", 0.8333, 0.0, 0.1219], ["C", 0.6667, 0.1667, 0.1219], ["C", 0.8333, 0.5, 0.1219], ["C", 0.0, 0.8333, 0.1219], ["C", 0.0, 0.3333, 0.1219], ["Si", 0.1667, 0.6667, 0.1626], ["Si", 0.3333, 0.0, 0.1626], ["Si", 0.1667, 0.1667, 0.1626], ["Si", 0.3333, 0.5, 0.1626], ["Si", 0.5, 0.8333, 0.1626], ["Si", 0.5, 0.3333, 0.1626], ["Si", 0.6667, 0.6667, 0.1626], ["Si", 0.8333, 0.0, 0.1626], ["Si", 0.6667, 0.1667, 0.1626], ["Si", 0.8333, 0.5, 0.1626], ["Si", 0.0, 0.8333, 0.1626], ["Si", 0.0, 0.3333, 0.1626], ["C", 1.0, 0.5, 0.176], ["C", 0.1667, 0.8333, 0.176], ["C", 0.0, 0.0, 0.176], ["C", 0.1667, 0.3333, 0.176], ["C", 0.3333, 0.6667, 0.176], ["C", 0.3333, 0.1667, 0.176], ["C", 0.5, 0.5, 0.176], ["C", 0.6667, 0.8333, 0.176], ["C", 0.5, 1.0, 0.176], ["C", 0.6667, 0.3333, 0.176], ["C", 0.8333, 0.6667, 0.176], ["C", 0.8333, 0.1667, 0.176], ["Si", 1.0, 0.5, 0.2167], ["Si", 0.1667, 0.8333, 0.2167], ["Si", 0.0, 0.0, 0.2167], ["Si", 0.1667, 0.3333, 0.2167], ["Si", 0.3333, 0.6667, 0.2167], ["Si", 0.3333, 0.1667, 0.2167], ["Si", 0.5, 0.5, 0.2167], ["Si", 0.6667, 0.8333, 0.2167], ["Si", 0.5, 1.0, 0.2167], ["Si", 0.6667, 0.3333, 0.2167], ["Si", 0.8333, 0.6667, 0.2167], ["Si", 0.8333, 0.1667, 0.2167], ["C", 0.1667, 0.6667, 0.2303], ["C", 0.3333, 0.0, 0.2303], ["C", 0.1667, 0.1667, 0.2303], ["C", 0.3333, 0.5, 0.2303], ["C", 0.5, 0.8333, 0.2303], ["C", 0.5, 0.3333, 0.2303], ["C", 0.6667, 0.6667, 0.2303], ["C", 0.8333, 0.0, 0.2303], ["C", 0.6667, 0.1667, 0.2303], ["C", 0.8333, 0.5, 0.2303], ["C", 0.0, 0.8333, 0.2303], ["C", 0.0, 0.3333, 0.2303], ["H", 0.1667, 0.6667, 0.2533], ["H", 0.3333, 0.0, 0.2533], ["H", 0.1667, 0.1667, 0.2533], ["H", 0.3333, 0.5, 0.2533], ["H", 0.5, 0.8333, 0.2533], ["H", 0.5, 0.3333, 0.2533], ["H", 0.6667, 0.6667, 0.2533], ["H", 0.8333, 0.0, 0.2533], ["H", 0.6667, 0.1667, 0.2533], ["H", 0.8333, 0.5, 0.2533], ["H", 0.0, 0.8333, 0.2533], ["H", 0.0, 0.3333, 0.2533], ["O", 0.0521, 0.5345, 0.7151], ["Al", 0.3432, 0.8368, 0.9394], ["Al", 0.6994, 0.8708, 0.6985], ["O", 0.5711, 0.1645, 0.8251], ["O", 0.8244, 0.3686, 0.9141], ["O", 0.0745, 0.4525, 0.8745], ["O", 0.5727, 0.7804, 0.6667], ["Al", 0.8138, 0.8999, 0.8543], ["O", 0.2522, 0.5185, 0.8255], ["O", 0.9941, 0.6258, 0.8818], ["O", 0.7621, 0.692, 0.7692], ["O", 0.2977, 0.9562, 0.9181], ["O", 0.2229, 0.6533, 0.9207], ["O", 0.1834, 0.3155, 0.6239], ["O", 0.7622, 0.2881, 0.8589], ["O", 0.8033, 0.9742, 0.6655], ["Al", 0.163, 0.4186, 0.7959], ["Al", 0.1145, 0.4507, 0.6902], ["O", 0.3397, 0.6717, 0.9655], ["Al", 0.2718, 0.775, 0.6526], ["O", 0.8164, 0.9734, 0.924], ["Al", 0.1428, 0.3804, 0.849], ["Al", 0.5461, 0.2773, 0.802], ["O", 0.8434, 0.1822, 0.6242], ["O", 0.2202, 0.2913, 0.8662], ["O", 0.9866, 0.8648, 0.917], ["O", 0.4932, 0.9916, 0.6235], ["Al", 0.8411, 0.3306, 0.6485], ["O", 0.9771, 0.0993, 0.7676], ["Al", 0.2935, 0.314, 0.6976], ["O", 0.8553, 0.9191, 0.7222], ["O", 0.1066, 0.7306, 0.6718], ["O", 0.2614, 0.6019, 0.672], ["O", 0.1389, 0.0933, 0.8183], ["Al", 0.0942, 0.7176, 0.7092], ["Al", 0.6484, 0.6669, 0.8839], ["O", 0.3489, 0.2451, 0.7236], ["O", 0.3175, 0.1808, 0.6252], ["Al", 0.3155, 0.3059, 0.9415], ["O", 0.8524, 0.6731, 0.6256], ["O", 0.3789, 0.1391, 0.7788], ["O", 0.6813, 0.907, 0.7701], ["Al", 0.5514, 0.5044, 0.8287], ["O", 0.6064, 0.3526, 0.7656], ["O", 0.5036, 0.9755, 0.9648], ["O", 0.5166, 0.8799, 0.9191], ["Al", 0.9556, 0.1415, 0.6484], ["O", 0.163, 0.8018, 0.6243], ["O", 0.6196, 0.4613, 0.6972], ["Al", 0.8075, 0.7449, 0.7329], ["O", 0.6834, 0.8533, 0.6215], ["O", 0.4198, 0.3306, 0.8171], ["O", 0.1906, 0.3575, 0.9641], ["O", 0.836, 0.9359, 0.818], ["Al", 0.1713, 0.6429, 0.8844], ["O", 0.6595, 0.2921, 0.6269], ["Al", 0.3868, 0.3445, 0.8866], ["O", 0.0028, 0.0382, 0.6248], ["O", 0.2599, 0.8738, 0.7183], ["Al", 0.9765, 0.641, 0.644], ["O", 0.0258, 0.2693, 0.82], ["Al", 0.8277, 0.3408, 0.949], ["Al", 0.8924, 0.4212, 0.8804], ["Al", 0.7545, 0.5226, 0.7792], ["O", 0.2284, 0.3175, 0.7757], ["O", 0.3127, 0.44, 0.9164], ["O", 0.7677, 0.3513, 0.7218], ["Al", 0.8226, 0.8117, 0.9429], ["B", 0.63, 0.1779, 0.8512], ["O", 0.1885, 0.8468, 0.9641], ["Al", 0.4595, 0.2123, 0.7446], ["O", 0.6873, 0.4695, 0.8144], ["O", 0.9879, 0.4743, 0.9653], ["O", 0.8824, 0.2167, 0.735], ["O", 0.543, 0.0592, 0.8713], ["Al", 0.6649, 0.9709, 0.944], ["O", 0.9868, 0.4937, 0.6241], ["Al", 0.6987, 0.1684, 0.7109], ["B", 0.6877, 0.872, 0.6493], ["Al", 0.9889, 0.0404, 0.909], ["O", 0.6784, 0.8354, 0.9658], ["O", 0.7998, 0.1633, 0.9628], ["O", 0.3997, 0.9646, 0.6743], ["Al", 0.2799, 0.2095, 0.7947], ["O", 0.1469, 0.9252, 0.8663], ["O", 0.6413, 0.6828, 0.7109], ["Al", 0.1743, 0.9878, 0.9412], ["O", 0.3558, 0.1691, 0.8723], ["Al", 0.3355, 0.9953, 0.88], ["O", 0.4872, 0.4759, 0.9661], ["O", 0.4932, 0.0986, 0.7192], ["Al", 0.6235, 0.4859, 0.9418], ["O", 0.6389, 0.8276, 0.8718], ["O", 0.1629, 0.3468, 0.7137], ["O", 0.8055, 0.6567, 0.9647], ["Al", 0.7016, 0.7948, 0.7927], ["O", 0.5282, 0.5018, 0.8676], ["O", 0.9955, 0.9633, 0.9647], ["Al", 0.9894, 0.7864, 0.8823], ["O", 0.3483, 0.6931, 0.6254], ["O", 0.9844, 0.3057, 0.6677], ["O", 0.8222, 0.7465, 0.8668], ["Al", 0.5143, 0.8854, 0.8812], ["Al", 0.1742, 0.1067, 0.8567], ["O", 0.3109, 0.1567, 0.9647], ["O", 0.908, 0.5338, 0.7672], ["Al", 0.2507, 0.5247, 0.9399], ["Al", 0.8062, 0.0259, 0.746], ["O", 0.4835, 0.53, 0.627], ["B", 0.2352, 0.2323, 0.6381], ["O", 0.0727, 0.4182, 0.7654], ["O", 0.4286, 0.4976, 0.6849], ["O", 0.3258, 0.806, 0.8727], ["Al", 0.0817, 0.2718, 0.7483], ["O", 0.9074, 0.6773, 0.7149], ["O", 0.6944, 0.1904, 0.6726], ["O", 0.6782, 0.3581, 0.9641], ["O", 0.6647, 0.991, 0.7166], ["O", 0.9742, 0.0408, 0.8712], ["Al", 0.4151, 0.6059, 0.6531], ["Al", 0.9311, 0.4179, 0.745], ["Al", 0.9833, 0.0994, 0.8053], ["B", 0.3803, 0.9755, 0.7047], ["O", 0.8597, 0.4886, 0.6669], ["O", 0.4815, 0.3466, 0.9201], ["O", 0.5929, 0.6725, 0.8177], ["O", 0.2026, 0.2137, 0.6666], ["Al", 0.7939, 0.4938, 0.7003], ["Al", 0.5444, 0.1168, 0.6504], ["O", 0.1663, 0.141, 0.9224], ["B", 0.5638, 0.5472, 0.6975], ["O", 0.6855, 0.6517, 0.9201]]}, "definitions": "The barrier for holes is the channel's valence edge less the insulator's, and that for electrons is the insulator's conduction edge less the channel's. By our own rule, the glass's valence edge passes over one filled level for every 20 anions, which in oxides usually puts it 0.2 to 0.7 eV under the highest, and with nitrogen can put it further. Its conduction edge passes over up to as many empty levels that are spread over fewer than ten atoms.", "run_times": ["r²SCAN and HSE06 on the channel's crystal (8 atoms): 8 s on 16 vCPUs (Intel Xeon).", "melt, quench and vibrations of the glass with PET-MAD, 6 runs (125 atoms): 1,231 to 2,042 s each on 4 vCPUs (AMD EPYC, Intel Xeon).", "r²SCAN relaxation of the glass in the DFT code, 6 runs (125 atoms): 107 to 1,003 s each on 16 vCPUs (AMD EPYC, Intel Xeon).", "levels of the glass in the DFT code, once with HSE06 and twice with dielectric-dependent PBE0, 6 runs (125 atoms): 132 to 288 s each on 16 vCPUs (AMD EPYC, Intel Xeon).", "melt and quench of the insulator on the channel with PET-MAD, 10 runs (300 atoms): 664 to 3,143 s each on 16 vCPUs (AMD EPYC, Intel Xeon).", "r²SCAN relaxation of the stack in the DFT code, 10 runs (396 atoms): 184 to 612 s each on 16 vCPUs (Intel Xeon)."]}